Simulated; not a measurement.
{"formula": "Cu6TaVSe8", "space_group": "P-4m2", "property": "effective masses", "method": {"name": "r²SCAN without spin–orbit coupling or phonons, as the bare bands' conductivity masses, averaged over each edge's carriers at 300 K", "program": "The DFT code and BoltzTraP2 26.3.1", "known_error": "In our tests against HSE06 with spin–orbit coupling, r²SCAN's mean masses were 8% off for the electrons of 12 semiconductors and 13% off for the holes of nine, which were mostly too light."}, "notes": ["A carrier's mass is the harmonic mean over directions.", "The distance to the next band is the least at one k-point, among the states within 0.1 eV of the edge.", "Spin–orbit coupling on its heavy atoms can change the masses markedly.", "Spin–orbit coupling splits a degenerate valence top, and can make the holes' density-of-states mass lighter.", "The calculated cell is nearly 8 copies of a smaller one. That folds the bands, so the next band can be the same one, brought from another wavevector.", "The remaining notes are on the crystal's structure and ground state.", "r²SCAN puts Cu's and Ag's filled d levels too high, so such a compound's gap is typically 0.6 to 1.1 eV too narrow, and can close."], "structure": {"cell": {"a": 7.95, "c": 5.623}, "sites": [["Cu", "1a", 0, 0, 0], ["Cu", "1b", 0.5, 0.5, 0], ["Cu", "4i", 0.2479, 0.2479, 0.5], ["Ta", "1c", 0.5, 0.5, 0.5], ["V", "1d", 0, 0, 0.5], ["Se", "4j", 0.2406, 0, 0.2583], ["Se", "4k", 0.2486, 0.5, 0.2498]], "relaxed_in": "r²SCAN", "starting_structure": "a calculated one from the Materials Project"}, "values": {"electron_mass_mₑ": 1.7, "electron_masses_by_direction_mₑ": {"in the ab plane": 1.8, "along c": 1.6}, "electron_density_of_states_mass_mₑ": 1.6, "effective_density_of_conduction_states_at_300_K_per_cm3": 5.2e+19, "distance_to_the_next_conduction_band_eV": 0.03, "hole_mass_mₑ": 0.8, "hole_masses_by_direction_mₑ": {"in the ab plane": 0.82, "along c": 0.76}, "hole_density_of_states_mass_mₑ": 1.8, "effective_density_of_valence_states_at_300_K_per_cm3": 6e+19, "distance_to_the_next_valence_band_eV": 0.0}, "ground_state": {"method": "r²SCAN", "program": "dft", "energy_above_hull_meV_per_atom": 0, "magnetic_order": "none"}, "notes_on_the_results": {"notes": ["Three bands meet at the valence top, to within 5 meV."]}, "run_times": {"this_property": ["r²SCAN single point with band energies (16 atoms, 24 k-points, bands at 26 k-points): 38 s on 4 vCPUs (AMD EPYC).", "r²SCAN single point with band energies, 5 runs (16 atoms, 24 k-points): from 16 s (bands at 48 k-points) to 84 s (bands at 320 k-points) on 16 vCPUs, summing to 4.6 min.", "BoltzTraP2, band interpolation and Boltzmann transport (16 atoms, 7 bands, 422 irreducible k-points): 10 s on 4 vCPUs (Intel Xeon).", "Together these used 76 vCPU-minutes."]}}